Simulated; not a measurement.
{"formula": "MnFeB2", "space_group": "Pmn2_1", "property": "orbital make-up of the electronic states", "method": {"name": "r²SCAN, with Löwdin's projections of the states", "program": "our DFT code", "known_error": "In our tests on 61 crystals, our DFT code and VASP agreed within 0.05 eV on a centre and 1 point on a share nine times in ten, but another choice of orbitals often changes a share by 10 to 60% of itself, and typically moves a centre by 0.1 eV, or by 0.3 for an early metal's d and 0.7 for a metal's p."}, "notes": ["Our DFT code projects the states on free atoms' orbitals, made orthogonal by Löwdin's method, and our own script averages over energy, so counts and shares are approximate.", "A shell's centre is the mean energy of the middle 80% of its filled states, over all its element's atoms, and its marks are the means around their 10% and 90% points. Its count includes its share of the bonds, so a formally empty shell has one too.", "Energies are from the Fermi level, and states are counted down to −12 eV, or −17 for B 2p. A shell may have gaps between its marks, so its centre is a mean and needn't be a level. Weight in a distant band can pull a mark far out, and the centre too.", "Densities of states are of both spins, and are converged to about 5%, except beside narrow peaks and in dips. Those at the Fermi level are averaged over about 0.1 eV, so beside a steep edge they take in its tail.", "The rest of the states lies in shells that aren't named, such as most elements' outer s, or in no orbital, as between the atoms. Most metals' empty p shells aren't projected on, so their neighbours' counts and shares take in part of that weight.", "The remaining notes are on the crystal's structure and ground state.", "r²SCAN puts the magnetic metals Cr, Fe and Co too low in energy beside many of their compounds, so one that has been made can seem unstable, most of all where that element is among its competing phases.", "r²SCAN can give a metal moments that are too large, or that the real one lacks, and can choose the wrong order."], "structure": {"cell": {"a": 2.935, "b": 5.494, "c": 4.088}, "sites": [["Mn", "2a", 0, 0.0756, 0], ["Fe", "2a", 0, 0.5716, 0.2569], ["B", "2a", 0, 0.2158, 0.495], ["B", "2a", 0, 0.7153, 0.7648]], "relaxed_in": "r²SCAN", "starting_structure": "a calculated one from the Open Quantum Materials Database"}, "values": {"filled_shells": {"Mn 3d": {"electrons_per_atom": 5.8, "centre_eV": -2.91, "lower_mark_eV": -5.9, "upper_mark_eV": -1.0}, "Fe 3d": {"electrons_per_atom": 6.7, "centre_eV": -3.22, "lower_mark_eV": -6.0, "upper_mark_eV": -1.1}, "B 2p": {"electrons_per_atom": 2.7, "centre_eV": -5.64, "lower_mark_eV": -10.1, "upper_mark_eV": -2.5}}, "states_at_the_fermi_level_per_eV_per_atom": 0.42, "mean_states_per_eV_per_atom_in_ranges_from_the_fermi_level": {"−1.5 to 0 eV": 0.43, "−0.3 to 0 eV": 0.37, "0 to 0.3 eV": 0.5, "0 to 1.5 eV": 0.63}, "shares_at_the_fermi_level_percent": {"Fe 3d": 45, "Mn 3d": 38, "B 2p": 13, "the rest": 3}, "states_at_the_fermi_level_per_eV_per_atom_of_its_element": {"Mn 3d": 0.64, "Fe 3d": 0.75, "B 2p": 0.11}}, "ground_state": {"method": "r²SCAN", "program": "our DFT code", "energy_above_hull_meV_per_atom": 22, "magnetic_order": "ferromagnetic"}, "notes_on_the_results": {"notes": ["Within 1.5 eV of the Fermi level the density of states, per eV and atom and averaged over about 0.1 eV, is highest (0.86) at −1.40 eV. Within 1.5 eV of the Fermi level it is lowest (0.20) at −0.65 eV.", "The remaining notes are on the crystal's structure and ground state.", "The crystal lies 22 meV per atom above another structure of this formula, one from our own calculations in space group Amm2."]}, "run_times": {"this_property": ["Our DFT code, r²SCAN single point with density of states (8 atoms, 756 k-points, 4,224-point k-mesh for the density of states, spin-polarised): 48 s on 16 vCPUs (AMD EPYC)."]}}